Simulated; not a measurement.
{"formula": "GdFeO3", "space_group": "Pnma", "property": "the electronic and static permittivities, Born charges and optical vibrations at Γ", "method": {"name": "the dielectric response, starting from the crystal as relaxed in r²SCAN+U (U = 2.5 eV on Fe)", "program": "our DFT code", "run_in": "PBEsol+U", "as_run": ["Perturbation theory here doesn't take r²SCAN+U with spin, so the crystal was relaxed again in PBEsol+U, with a U of 3.5 eV on Fe. Its cell is then 1.4% smaller, and its gap on the k-mesh is 2.04 eV."], "by_quantity": ["birefringence: PBEsol+U, of the electrons alone, at long wavelengths, on the crystal relaxed again in that, with a U of 3.5 eV on Fe; in size", "electronic permittivity, static permittivity: PBEsol+U, on the crystal relaxed again in that, with a U of 3.5 eV on Fe", "refractive index: PBEsol+U, of the electrons alone, at long wavelengths, on the crystal relaxed again in that, with a U of 3.5 eV on Fe"], "in_general": "Perturbation theory gives the electronic permittivity and Born charges, without dispersion corrections. Where it can't take the ground state's functional, the crystal is relaxed in another. Harmonic vibrations give the ions' part. Against measurements, r²SCAN's electronic permittivity was typically 5% off (HSE06's 2%), at worst 31% high or 66% low, and the top frequency 3%. Across 120 crystals, r²SCAN's static permittivity was typically 4% off below 20, and 21% above. Our DFT code gives the electrons' response and force constants. A repeat uses VASP. Our own scripts take slopes where VASP gives only forces or Berry phases, impose symmetry and sum rules, find the modes, and apply Gonze and Lee's formulas.", "caveats": ["In our tests on other crystals, without a U, PBEsol's electronic permittivity was typically 10% above measurement, and more at narrow gaps."]}, "notes": ["Our DFT code calculated the response to a field and the vibrations at Γ by perturbation theory in PBEsol+U, for the relaxed crystal, in its magnetic order and averaged over that order's domains."], "structure": {"cell": {"a": 5.619, "b": 7.684, "c": 5.348}, "sites": [["Gd", "4c", 0.0638, 0.25, 0.4832], ["Fe", "4a", 0, 0, 0], ["O", "4c", 0.4653, 0.25, 0.604], ["O", "8d", 0.1988, 0.554, 0.6968]], "relaxed_in": "r²SCAN+U (U = 2.5 eV on Fe)", "starting_structure": "a measured one from the Crystallography Open Database"}, "values": {"electronic_permittivity": 6.77, "static_permittivity": 29.7, "refractive_index": 2.601, "birefringence": 0.068, "lowest_optical_vibration_at_Γ_in_cm⁻¹": 78, "highest_vibration_at_Γ_without_the_longitudinal_shift_in_cm⁻¹": 621, "highest_vibration_at_Γ_with_the_longitudinal_shift_in_cm⁻¹": 621}, "notes_on_the_results": {"notes": ["Perturbation theory here doesn't take r²SCAN+U with spin, so the crystal was relaxed again in PBEsol+U, with a U of 3.5 eV on Fe. Its cell is then 1.4% smaller, and its gap on the k-mesh is 2.04 eV. In our tests on other crystals, without a U, PBEsol's electronic permittivity was typically 10% above measurement, and more at narrow gaps.", "Electronic permittivity ε∞, with the ions held: 6.97 along a, 6.61 along b and 6.72 along c, with a mean of 6.77. Well below the gap and above the vibrations, the mean gives a refractive index of 2.601, and the birefringence is 0.068.", "Born charges in e, as means over directions: Gd +4.04, Fe +4.12, O1 −2.74 (principal values −3.31, −2.91 and −1.99), O2 −2.71 (principal values −3.45, −2.44 and −2.23).", "Static permittivity, with the ions free and the cell held: 28.3 along a, 29.9 along b and 30.7 along c, with a mean of 29.7. Of the 22.9 that the ions add to the mean, 3.36 comes from the vibration at 239 cm⁻¹ (kinetic energy 63% Fe and 35% O), 2.93 from that at 296 cm⁻¹ (61% Fe and 36% O) and 2.84 from that at 230 cm⁻¹ (54% O and 44% Fe). The lowest vibration that adds 0.1 or more is at 153 cm⁻¹ (34% O, 33% Gd and 32% Fe), and adds 2.51. The polar vibrations' mean frequency, weighted by what each adds and taken over inverse squares, is 220 cm⁻¹.", "Optical vibrations at Γ, without the longitudinal shift, run from 78 to 621 cm⁻¹, and number 57. The lowest one's kinetic energy is 82% Gd and 10% O, and the highest one's 100% O. With the field that a long polar wave brings, the polar vibrations reach 604 cm⁻¹ at most, so the highest frequency is still the 621 of one that isn't polar."]}, "run_times": {"this_calculation": ["Our DFT code, PBEsol+U single point (20 atoms, 36 k-points, spin-polarised): 29 s on 4 vCPUs (AMD EPYC).", "Our DFT code, PBEsol+U single point (20 atoms, 180 k-points, spin-polarised): 34 s on 16 vCPUs (AMD EPYC).", "Our DFT code, PBEsol+U relaxation (20 atoms, 36 k-points, spin-polarised, 6 steps): 41 s on 16 vCPUs (AMD EPYC).", "Our DFT code, PBEsol+U single point with band energies, 2 runs (20 atoms, 180 k-points, spin-polarised): 55 s (bands at 102 k-points) and 71 s (bands at 5 k-points) on 16 vCPUs.", "Our DFT code, PBEsol+U DFPT Γ-point phonons, permittivity and Born charges with their ground state (20 atoms, 72 k-points, 288-point k-mesh for the field's response in a reduced basis, spin-polarised): 39 min on 16 vCPUs (AMD EPYC).", "Together these used 11 vCPU-hours."]}}